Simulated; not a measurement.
{"formula": "Li4NiPtO6", "space_group": "C2", "property": "Bader charges", "method": {"name": "r²SCAN+U (U = 2.4 eV on Ni), with Bader's analysis of the density", "program": "our DFT code", "known_error": "In our tests on over 100 crystals, our DFT code's and VASP's mean charges of an element differed by 0.01 e in the median, and by about 0.3 e at most, in perchlorates, where our DFT code's match a calculation with all the electrons."}, "notes": ["A Bader charge is not an oxidation state: in a salt it's usually smaller, and in an alloy it also counts how the atoms share the space.", "Our own script averages the atoms' charges, and gives any maximum of the density on a bond between two like atoms of a non-metal or metalloid to those atoms.", "The values leave out spin–orbit coupling.", "The remaining notes are on the crystal's structure and ground state.", "In a compound of low-spin Fe, Co or Ni without moments, the gap in r²SCAN+U can be too wide as well as too narrow."], "structure": {"cell": {"a": 5.012, "b": 8.697, "c": 4.994, "beta": 109.46}, "sites": [["Li", "2a", 0, 0, 0], ["Li", "2a", 0, 0.3281, 0], ["Li", "2a", 0, 0.6487, 0], ["Li", "2b", 0, 0.1609, 0.5], ["Ni", "2b", 0, 0.4935, 0.5], ["Pt", "2b", 0, 0.8268, 0.5], ["O", "4c", 0.2255, 0.6512, 0.7294], ["O", "4c", 0.237, 0.4898, 0.2749], ["O", "4c", 0.2631, 0.8404, 0.2716]], "relaxed_in": "r²SCAN+U (U = 2.4 eV on Ni)", "starting_structure": "a calculated one from the Open Quantum Materials Database"}, "values": {"mean_charges_e": {"Li": 0.9, "Ni": 1.51, "Pt": 1.58, "O": -1.12}, "mean_basin_volumes_Å3": {"Li": 2.8, "Ni": 6.7, "Pt": 12.1, "O": 12.1}}, "ground_state": {"method": "r²SCAN+U", "program": "our DFT code", "energy_above_hull_meV_per_atom": 0, "magnetic_order": "none"}, "run_times": {"this_property": ["Our DFT code, r²SCAN+U single point with Bader charges (12 atoms, 448 k-points): 43 s on 4 vCPUs (AMD EPYC)."]}}